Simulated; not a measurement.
{"formula": "YOsB4", "space_group": "Pbam", "property": "optical response and colour of a metal", "method": {"name": "r²SCAN", "program": "dft", "known_error": "In our tests on 21 metals, its reflectance near 633 nm missed the measured one by 4 percentage points in the median, but by 19 to 28 in copper, TiN and AuAl₂, and in an earlier test by 38 in VN."}, "notes": ["The spectrum is that of independent particles, without local fields or spin–orbit coupling. The free electrons' damping isn't calculated, but taken as 0.1 eV. The transitions between bands are smeared by 0.1 eV, and their lifetimes, which would smooth peaks and dips, are left out.", "A reflectance is a flat surface's at normal incidence, and the colour is that of its mirror reflection in daylight. They and ε are means over polarisations. The film is free-standing and has that mean ε, and the sunlight is AM1.5G. The sphere is far smaller than the wavelength, and a value for a range is a mean over photon energy. The dip is the lowest clear local minimum from 390 to 750 nm, and its place is only rough.", "The lowest plasmon is taken as the first energy at which ε₁ rises through zero with an ε₂ under 2, or under 5 if that zero is sharp. The strongest peak of energy loss can lie far higher. Over 8 eV ε₁ often grazes zero, so the plasmon can be many eV wide, and another zero could have counted. Its energy hasn't been tested against measurement."], "values": {"unscreened_plasma_energy_of_free_electrons_eV": 2.94, "least_unscreened_plasma_energy_over_polarisations_eV": 2.64, "polarisation_of_plasmon_and_onset": "along a", "lowest_plasmon_eV": 21.3, "interband_onset_eV": null, "reflectance_percent": {"450 nm": 42, "550 nm": 39, "633 nm": 38, "650 nm": 38}, "permittivity_at_633_nm": {"ε1": 9.6, "ε2": 11}, "dip_in_reflectance": {"wavelength_nm": 710, "reflectance_percent": 37}, "interband_ε2": {"0.5 eV": 33, "0.75 eV": 23, "1 eV": 18, "1.25 eV": 17, "1.5 eV": 14, "2 eV": 11, "3 eV": 13, "5 eV": 12}, "colour_CIELAB": {"L*": 69, "a*": 0, "b*": -2, "C*": 2}, "sunlight_absorbed_by_an_opaque_piece_percent": 56, "daylight_through_a_10_nm_film_percent": 34, "width_of_hyperbolic_range_eV": 0.0, "absorption_of_a_small_sphere_in_water_um2_per_um3": {"400 to 700 nm": 10, "700 to 1350 nm": 6.8}, "mean_interband_ε2_from_800_to_2500_nm": 20}, "structure": {"cell": {"a": 5.957, "b": 11.527, "c": 3.566}, "sites": [["Y", "4g", 0.1281, 0.1501, 0], ["Os", "4g", 0.1407, 0.4066, 0], ["B", "4h", 0.025, 0.691, 0.5], ["B", "4h", 0.1121, 0.5466, 0.5], ["B", "4h", 0.137, 0.97, 0.5], ["B", "4h", 0.2116, 0.8146, 0.5]], "relaxed_in": "r²SCAN", "starting_structure": "a calculated one from the Materials Project"}, "ground_state": {"method": "r²SCAN", "program": "dft", "energy_above_hull_meV_per_atom": 0, "magnetic_order": "none"}, "notes_on_the_results": {"notes": ["The free electrons' plasma energy is 2.94 eV (3.1 along a, 3.1 along b and 2.6 along c). The plasmon is given for light polarised along a, where the crystal conducts best. That polarisation's ε₁ first rises through zero at 0.72 eV, but with an ε₂ of 22 that is too damped to count as a plasmon. The lowest zero that is sharp, or has little loss, is the plasmon at 21.30 eV.", "Up to 8 eV, the mean ε₂ of the transitions between bands has a local peak of 14 at 3.3 eV. For light polarised along a, the ε₂ of the transitions between bands is already over 1 at 0.3 eV, the lowest energy that is looked at, so no onset is given. A clear window, in which it stays under 1 just above the plasmon, is looked for only where the plasmon lies under 5 eV.", "At 633 nm, depending on the polarisation, it reflects 36% along a, 36% along b and 44% along c, a contrast of 8 points.", "Between 0.5 and 5 eV, a small sphere of it in water absorbs with its most prominent peak at 1.60 eV, where its cross-section for each volume is 10 μm² per μm³ and ε is 2.9 + 9.7i for the polarisation that absorbs most. By 5 eV that cross-section has risen further, to 37. The sphere's plasmon needs ε₁ near −3.5 and a small ε₂.", "From 5.26 eV to 8 eV, the highest that is looked at, ε₁ is negative for one polarisation and positive for another, and that is the widest of several such stretches. But to count as hyperbolic it has to be larger in size than ε₂ in both, and no such range is 0.05 eV wide. Within that stretch it comes nearest at 6.20 eV, where ε is 2.1 + 6.9i along a, 3.0 + 7.2i along b and −2.4 + 10i along c."]}, "run_times": {"this_property": ["r²SCAN single point with independent-particle optics (24 atoms, 252 k-points, 123 empty bands): 12 min on 16 vCPUs (AMD EPYC)."]}}